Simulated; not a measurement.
{"formula": "RhIr2Pt", "space_group": "P4mm", "property": "optical response and colour of a metal", "method": {"name": "r²SCAN", "program": "dft", "known_error": "In our tests on 21 metals, its reflectance near 633 nm missed the measured one by 4 percentage points in the median, but by 19 to 28 in copper, TiN and AuAl₂, and in an earlier test by 38 in VN."}, "notes": ["The spectrum is that of independent particles, without local fields or spin–orbit coupling. The free electrons' damping isn't calculated, but taken as 0.1 eV. The transitions between bands are smeared by 0.1 eV, and their lifetimes, which would smooth peaks and dips, are left out.", "A reflectance is a flat surface's at normal incidence, and the colour is that of its mirror reflection in daylight. They and ε are means over polarisations. The film is free-standing and has that mean ε, and the sunlight is AM1.5G. The sphere is far smaller than the wavelength, and a value for a range is a mean over photon energy.", "The lowest plasmon is taken as the first energy at which ε₁ rises through zero with an ε₂ under 2, or under 5 if that zero is sharp."], "structure": {"cell": {"a": 2.722, "c": 7.75}, "sites": [["Rh", "1a", 0, 0, 0], ["Ir", "1a", 0, 0, 0.4818], ["Ir", "1b", 0.5, 0.5, 0.2423], ["Pt", "1b", 0.5, 0.5, 0.7406]], "relaxed_in": "r²SCAN", "starting_structure": "a calculated one from the Alexandria database"}, "values": {"unscreened_plasma_energy_of_free_electrons_eV": 7.84, "least_unscreened_plasma_energy_over_polarisations_eV": 6.9, "polarisation_of_plasmon_and_onset": "across c", "lowest_plasmon_eV": null, "interband_onset_eV": null, "reflectance_percent": {"450 nm": 76, "550 nm": 78, "633 nm": 78, "650 nm": 79}, "permittivity_at_633_nm": {"ε1": -29, "ε2": 33}, "interband_ε2": {"0.5 eV": 234, "0.75 eV": 135, "1 eV": 74, "1.25 eV": 51, "1.5 eV": 42, "2 eV": 32, "3 eV": 15, "5 eV": 4.8}, "plasmonic_quality_−ε1/ε2_at_633_nm": 0.89, "colour_CIELAB": {"L*": 91, "a*": 0, "b*": 2, "C*": 2}, "sunlight_absorbed_by_an_opaque_piece_percent": 18, "daylight_through_a_10_nm_film_percent": 10, "width_of_hyperbolic_range_eV": 0.0, "absorption_of_a_small_sphere_in_water_um2_per_um3": {"400 to 700 nm": 7.2, "700 to 1350 nm": 1.5}, "mean_interband_ε2_from_800_to_2500_nm": 94}, "ground_state": {"method": "r²SCAN", "program": "dft", "energy_above_hull_meV_per_atom": 16, "magnetic_order": "none"}, "notes_on_the_results": {"notes": ["The free electrons' plasma energy is 7.84 eV (8.3 across c and 6.9 along c). The plasmon is given for light polarised across c, where the crystal conducts best. That polarisation's ε₁ first rises through zero at 8.11 eV, but with an ε₂ of 3.3 that is too damped to count as a plasmon. With such a loss a zero counts only if its width is under a fifth of its energy, and this one's width is 6.76 eV. That polarisation has no plasmon up to 24 eV.", "For light polarised across c, the ε₂ of the transitions between bands is already over 1 at 0.3 eV, the lowest energy that is looked at, so no onset is given.", "The absorption of a small sphere of it in water has no strong, clear peak between 0.5 and 5 eV, but rises to 71 μm² per μm³ by 5 eV. The sphere's plasmon needs ε₁ near −3.5 and a small ε₂."]}, "run_times": {"this_property": ["r²SCAN single point with independent-particle optics (4 atoms, 968 k-points, 484-point k-mesh for the optics, 76 bands, k·p interpolation between the k-points): 59 s on 4 vCPUs (AMD EPYC)."]}}